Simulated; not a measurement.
{"formula": "Nb3Cr3C", "space_group": "Fd-3m", "property": "vacancy", "of": {"defect": "Nb vacancy", "charge": 0}, "method": {"name": "r²SCAN supercell, relaxed in a fixed cell", "program": "dft", "known_error": "In 25 pure metals the vacancy's energy was 0.3 eV from the measured one on average and up to 1.1 eV off; no alloy or metallic compound was checked, and of magnetic compounds only two oxides, whose O vacancies were 0.3 and 0.9 eV too high."}, "notes": ["Those differ slightly, which adds to the error of any difference between the runs, and can by itself fail a check.", "The remaining notes are on the crystal's structure and ground state.", "r²SCAN puts the magnetic metals Cr, Fe and Co too low in energy beside many of their compounds, so one that has been made can seem unstable, most of all where that element is among its competing phases."], "structure": {"origin_choice": 2, "cell": {"a": 11.498}, "sites": [["Nb", "48f", 0.4326, 0.125, 0.125], ["Cr", "16c", 0, 0, 0], ["Cr", "32e", 0.2034, 0.2034, 0.2034], ["C", "16d", 0.5, 0.5, 0.5]], "relaxed_in": "r²SCAN", "starting_structure": "a calculated one from the Materials Project"}, "values": {"formation_energy_with_its_atom_put_in_its_element_eV": null, "element_as": null, "change_of_net_moment_muB": null}, "ground_state": {"method": "r²SCAN", "program": "dft", "energy_above_hull_meV_per_atom": 139, "magnetic_order": "none"}, "notes_on_the_results": {"notes": ["Its energy isn't settled. It changes the moments of atoms over 5.0 Å away by up to 1.3 μB, so either its own holes or electrons have settled far from it, or the whole supercell has turned magnetic. In a supercell of 56 atoms that repeats every 8.1 Å, the calculation gave 4.91 eV for the vacancy, against bcc Nb (space group Im-3m). The cell's net moment changed by 6.35 μB. A lone vacancy's energy in this crystal may be very different, so nothing here counts as a value. A learned potential (PET-OMat) gave DFT its first guess."]}, "run_times": {"this_property": ["The learned potential PET-OMat, relaxations of a supercell with a vacancy (55 atoms, 1 defect position): 32 s on 16 vCPUs (AMD EPYC).", "r²SCAN relaxation in a fixed cell, 3 runs (25 k-points): from 60 s (55 atoms, 5 steps) to 2.8 min (55 atoms, spin-polarised, 5 steps) on 16 vCPUs (AMD EPYC), summing to 4.9 min.", "r²SCAN single point, 4 runs: from 2.1 min (55 atoms, 25 k-points, spin-polarised) to 14 min (55 atoms, 196 k-points, spin-polarised) on 16 vCPUs (AMD EPYC), summing to 22 min.", "r²SCAN single point (28 atoms, 50 k-points): 17 s on 4 vCPUs (Intel Xeon 6975P-C).", "r²SCAN single point, with its SCF unconverged (55 atoms, 25 k-points, spin-polarised): 18 min on 16 vCPUs (AMD EPYC).", "r²SCAN single point (55 atoms, 25 k-points, spin-polarised): 33 min on 32 vCPUs (AMD EPYC).", "Together these used 30 vCPU-hours.", "Its runs, timed or not, include those on the perfect crystal, but not any shared ones behind its element's energy."]}}